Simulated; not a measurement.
{"formula": "Tl6NpCl12", "space_group": "P-1", "property": "Mössbauer parameters", "of": {"nucleus": "237Np"}, "method": {"name": "r²SCAN", "program": "dft", "known_error": "In our tests its isomer shifts missed 6 measured ones by 6 mm/s on average, of a range of 92."}, "notes": ["The parameters are for atoms at rest. They are calculated with harder PAW data than usual. Velocities are for the γ ray of 59.54 keV. They are calculated without the U, on the structure and in the magnetic order that r²SCAN+U gave. The coupling is eQVzz, for the ground level's tabulated quadrupole moment Q of +3886 mb (Stone, IAEA, INDC(NDS)-0833, 2021). A site's number counts its element's sites in the structure's order.", "The isomer shift is against NpAl₂, from the density at the nucleus by a straight line that is fitted to the measured shifts of 6 sites. So few sites, of which only one is in a metal, make the known error itself unsure. The one of Np(VI) was missed by 16 mm/s when it was left out of the fit. We haven't compared this nucleus's calculated couplings with measured ones.", "Spin–orbit coupling is left out, which can move the gradients at and beside Tl and Np. In our tests it moved some heavy elements' by next to nothing, and Bi's in Bi₂Se₃ by over half.", "The gradients are those of the magnetic state, whose order, uneven filling of the orbitals or slight distortion can give a site a gradient or an asymmetry that the structure's symmetry forbids.", "The remaining notes are on the crystal's structure and ground state.", "The ground state's moments on neptunium are the spins alone, without the orbital moments that spin–orbit coupling brings. The real moments on neptunium, and their order, may be quite different, or they may vanish.", "r²SCAN+U can choose the wrong magnetic order, or give one to a crystal that really has none."], "caution": "The crystal's structure or ground state is in some doubt; see the notes after the results.", "values": {"sites": {"Np1": {"isomer_shift_mm_per_s": -4, "quadrupole_coupling_mm_per_s": null}, "Np2": {"isomer_shift_mm_per_s": -4, "quadrupole_coupling_mm_per_s": null}}, "mean_isomer_shift_mm_per_s": -4}, "structure": {"cell": {"a": 8.569, "b": 8.768, "c": 17.839, "alpha": 96.44, "beta": 101.09, "gamma": 99.44}, "sites": [["Tl", "2i", 0.1257, 0.3162, 0.3014], ["Tl", "2i", 0.1722, 0.2978, 0.7903], ["Tl", "2i", 0.3016, 0.6369, 0.0695], ["Tl", "2i", 0.3435, 0.6247, 0.5657], ["Tl", "2i", 0.364, 0.8717, 0.347], ["Tl", "2i", 0.3687, 0.8083, 0.8284], ["Np", "1a", 0, 0, 0], ["Np", "1b", 0, 0, 0.5], ["Cl", "2i", 0.0043, 0.0654, 0.6502], ["Cl", "2i", 0.0378, 0.3018, 0.0352], ["Cl", "2i", 0.0569, 0.2924, 0.4821], ["Cl", "2i", 0.0576, 0.0267, 0.8605], ["Cl", "2i", 0.1021, 0.6479, 0.2027], ["Cl", "2i", 0.2087, 0.4982, 0.7006], ["Cl", "2i", 0.3081, 0.9947, 0.5248], ["Cl", "2i", 0.3086, 0.0016, 0.048], ["Cl", "2i", 0.3448, 0.4784, 0.9116], ["Cl", "2i", 0.3845, 0.5521, 0.3992], ["Cl", "2i", 0.3992, 0.1586, 0.7788], ["Cl", "2i", 0.4126, 0.1816, 0.2764]], "relaxed_in": "r²SCAN+U (U = 1 eV on Np)", "starting_structure": "a calculated one from the Alexandria database"}, "ground_state": {"method": "r²SCAN+U", "program": "dft", "energy_above_hull_meV_per_atom": 43, "magnetic_order": "ferrimagnetic", "kind_of_order_is_decided_in_this_method": false}, "notes_on_the_results": {"notes": ["At Np1 the calculation gives a quadrupole coupling eQVzz of −19.96 mm/s, from Vzz = −10.2 at 41° to its shortest bond (to Cl) and η = 0.71, with Vzz in 10²¹ V/m².", "At Np2 the calculation gives a quadrupole coupling eQVzz of +29.51 mm/s, from Vzz = +15.1 at 77° to its shortest bond (to Cl) and η = 0.16, with Vzz in 10²¹ V/m².", "No quadrupole coupling is given as a value, since the f shell may be partly filled, and this calculation can't be relied on for which of its orbitals are filled.", "No hyperfine field is given, since at Np it usually comes mostly from the 5f electrons' orbital moment, which needs spin–orbit coupling.", "The remaining notes are on the crystal's structure and ground state.", "The crystal's relaxation began in space group R-3 with 19 atoms in the primitive cell, and didn't keep that symmetry.", "The magnetic order is undecided, since the states that were compared may fill their orbitals differently. Its opposed Np moments are equal, as in an antiferromagnet, and it counts as ferrimagnetic only because no symmetry relates their sites.", "Against the structure on which the magnetic orders were first compared, the lowest one's relaxation strains the crystal by up to 6.5% and shifts atoms by up to 1.17 Å.", "Relaxed from the crystal's structure, a start with parallel spins ends as low or lower, so the magnetic order is in doubt.", "The electrons with a U may settle in several states, and this is the lowest that a search found in this cell. An order of f orbitals can distort a crystal far more here than it really does."]}, "run_times": {"this_property": ["r²SCAN single point, 2 runs (38 atoms, spin-polarised): 55 s (9 k-points) and 4.5 min (36 k-points) on 16 vCPUs (Intel Xeon).", "r²SCAN single point with electric field gradients (38 atoms, 36 k-points, spin-polarised, 800 eV cutoff): 12 min on 32 vCPUs (Intel Xeon).", "Together these used 8.0 vCPU-hours."]}}